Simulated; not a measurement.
{"material": "amorphous Al₀.₇Sr₀.₃O₁.₃₅ on 4H-SiC", "family": "amorphous insulators on GaN and silicon carbide", "design": {"channel": "4H-SiC", "host": "Al", "guest": "Sr", "share": 0.3, "nitrogen": 0}, "what": "one cell of amorphous Al₀.₇Sr₀.₃O₁.₃₅", "formula": "Al34Sr15O66", "method": "Quenched from the melt with the learned potential PET-MAD, which also gave the vibrations, and relaxed with its cell in r²SCAN (our DFT code). The gap with vibrations is from one snapshot, so its difference from the gap at rest is noisy. A gap is at Γ. It passes over one filled level for every 20 anions, and up to as many empty ones that are spread over fewer than ten atoms. Our DFT code is version 0.2.0, and VASP is version 6.6.1, in our patched build r10. PET-MAD gives forces in two ways, as the gradient of its energy and by a quicker direct prediction, which needn't agree with it. This cell was quenched with the gradient, and the glasses in the method's own check against measurements with the direct forces. The optical permittivity is from r²SCAN in VASP.", "check_against_measurements": {"summary": "Barriers for holes were compared with 18 photoemission values from three groups, mostly of simple oxides on GaN. A change of insulator within one group's values was 0.63 eV off, against 1.03 eV for predicting no change, but among the metal oxides alone it was hardly better than predicting no change. Barriers for electrons failed the same check (1.6 eV off, no better than no change), and oxynitrides, the interface's own dipole and the other properties are unchecked.", "properties": {"barrier for holes": {"bar": "missed, with an error in a change of 0.63 eV, where 0.5 was allowed and predicting no change gives 1.03", "least_change_taken_as_resolved": "0.65 eV"}}, "failed": {"barrier for electrons": "an error in a change of 1.63 eV, against a bar of 0.50 and 1.60 for predicting no change"}}, "known_limit": "Against 12 measured cases on GaN and SiC, ten of this method's conduction edges were within about 0.8 eV, as often high as low. MgO's was about 3 eV too low, and that of an oxide of Al and Ti 1.5 eV too high. So a change in the barrier for electrons between insulators was no better than predicting none.", "caveats": ["By our own rule, a cell is partly crystallised if its cations' strongest Bragg peak is over half a perfect crystal's. Glassy ones have 0.15 to 0.4 of it, and some lie between.", "The hybrid's gaps of these glasses can miss those of real films by about 2 eV either way. Silica's is 9.9 eV against a measured 8.9 (Afanas'ev and Stesmans, 2000), and MgO's barriers on GaN are 2.3 eV for holes and 0.1 for electrons, against a measured 1.2 and 2.8 (Supardan and colleagues, 2019)."], "quench_ps": 13.8, "partly_crystallised": false, "density_g_cm3": 3.338, "optical_permittivity_zz": 2.704, "gap_ev": {"r2scan": 4.108, "hse06": 5.128, "dielectric_dependent_pbe0": 7.001, "dielectric_dependent_pbe0_with_vibrations": 6.701}, "cations": {"Al": {"anions_around": 4.118, "median_bond_angstrom": 1.763}, "Sr": {"anions_around": 6.6, "median_bond_angstrom": 2.62}}, "largest_force_left_ev_angstrom": 0.03, "structure_from_learned_potential": {"lattice_angstrom": [[11.773, 0.0, 0.0], [0.0, 11.773, 0.0], [0.0, 0.0, 11.773]], "sites_fractional": [["O", 0.5976, 0.5497, 0.8061], ["Sr", 0.0121, 0.0379, 0.8155], ["Sr", 0.6797, 0.9996, 0.0423], ["O", 0.6972, 0.9719, 0.3097], ["Sr", 0.5814, 0.5685, 0.3757], ["O", 0.8244, 0.3623, 0.8223], ["Sr", 0.4213, 0.2376, 0.2505], ["Al", 0.7369, 0.6094, 0.7881], ["O", 0.3244, 0.4063, 0.5169], ["O", 0.5557, 0.1452, 0.4213], ["O", 0.6903, 0.1948, 0.956], ["O", 0.6638, 0.365, 0.6421], ["O", 0.7349, 0.7513, 0.7295], ["O", 0.4357, 0.446, 0.2473], ["O", 0.5206, 0.3283, 0.0648], ["Al", 0.3307, 0.3184, 0.6369], ["Sr", 0.3153, 0.8139, 0.3151], ["O", 0.4073, 0.7585, 0.1412], ["O", 0.9792, 0.4496, 0.0225], ["Sr", 0.8835, 0.0887, 0.5378], ["Al", 0.6607, 0.1219, 0.3213], ["Al", 0.0696, 0.9929, 0.3521], ["Al", 0.8363, 0.9688, 0.2473], ["Sr", 0.9703, 0.7181, 0.7431], ["Al", 0.9139, 0.4674, 0.8874], ["O", 0.2967, 0.1753, 0.5968], ["Al", 0.4193, 0.8392, 0.0154], ["Al", 0.5568, 0.4582, 0.6835], ["Al", 0.9574, 0.1176, 0.064], ["O", 0.0195, 0.9908, 0.0229], ["O", 0.8096, 0.144, 0.7322], ["O", 0.0248, 0.7545, 0.0732], ["O", 0.1093, 0.8578, 0.3067], ["O", 0.2161, 0.9962, 0.7341], ["O", 0.1672, 0.3538, 0.1926], ["Al", 0.5487, 0.7007, 0.1287], ["O", 0.479, 0.9731, 0.0022], ["O", 0.9997, 0.5271, 0.4531], ["O", 0.9275, 0.1785, 0.9342], ["Al", 0.0872, 0.2608, 0.2845], ["O", 0.1693, 0.3229, 0.957], ["Al", 0.8053, 0.3962, 0.6717], ["O", 0.5045, 0.5549, 0.5826], ["O", 0.1557, 0.2831, 0.4216], ["Al", 0.6161, 0.8528, 0.3572], ["O", 0.452, 0.3559, 0.7154], ["O", 0.926, 0.6848, 0.2844], ["O", 0.0164, 0.9039, 0.6541], ["Al", 0.8943, 0.4129, 0.4294], ["Al", 0.0485, 0.7427, 0.2231], ["Al", 0.8058, 0.2175, 0.8618], ["Al", 0.4956, 0.9981, 0.8561], ["O", 0.4268, 0.5295, 0.9938], ["O", 0.7689, 0.9335, 0.6271], ["O", 0.8125, 0.544, 0.6802], ["Al", 0.8528, 0.2452, 0.2344], ["O", 0.8856, 0.7244, 0.5268], ["Al", 0.36, 0.5483, 0.5446], ["Al", 0.937, 0.8659, 0.0238], ["O", 0.3327, 0.0962, 0.3797], ["O", 0.8297, 0.5923, 0.9053], ["Sr", 0.3824, 0.3134, 0.9054], ["Sr", 0.1299, 0.703, 0.4767], ["O", 0.9985, 0.2383, 0.1409], ["O", 0.3543, 0.641, 0.4291], ["Al", 0.4888, 0.6194, 0.8903], ["Al", 0.755, 0.9008, 0.7754], ["O", 0.4829, 0.9078, 0.3912], ["O", 0.4577, 0.0181, 0.5936], ["O", 0.2361, 0.5854, 0.6245], ["O", 0.6387, 0.9727, 0.8308], ["O", 0.7633, 0.3344, 0.1522], ["Sr", 0.6099, 0.1638, 0.6594], ["O", 0.2504, 0.8518, 0.54], ["Al", 0.8888, 0.627, 0.4146], ["O", 0.1169, 0.1142, 0.2861], ["Al", 0.2578, 0.6337, 0.7632], ["O", 0.5383, 0.7391, 0.9762], ["O", 0.8314, 0.879, 0.1289], ["Sr", 0.4549, 0.799, 0.5981], ["O", 0.6058, 0.1549, 0.1856], ["O", 0.2831, 0.8397, 0.961], ["O", 0.1679, 0.6541, 0.2444], ["Sr", 0.2161, 0.6563, 0.0406], ["O", 0.783, 0.192, 0.3599], ["Al", 0.0783, 0.3476, 0.0705], ["O", 0.9505, 0.3291, 0.32], ["O", 0.6512, 0.773, 0.4802], ["Al", 0.1515, 0.4163, 0.8429], ["O", 0.1759, 0.7588, 0.7745], ["Al", 0.1493, 0.9378, 0.6042], ["O", 0.223, 0.5414, 0.8718], ["O", 0.4052, 0.9093, 0.7761], ["O", 0.7894, 0.5146, 0.386], ["O", 0.8436, 0.0987, 0.164], ["O", 0.8921, 0.3415, 0.5612], ["Al", 0.3526, 0.0608, 0.6916], ["Al", 0.6524, 0.2605, 0.0847], ["Al", 0.4956, 0.4672, 0.1129], ["Al", 0.4521, 0.042, 0.4482], ["O", 0.869, 0.8799, 0.88], ["Al", 0.7632, 0.7925, 0.5759], ["O", 0.1172, 0.0431, 0.4961], ["O", 0.4357, 0.1263, 0.8024], ["Sr", 0.2494, 0.4817, 0.3214], ["O", 0.9238, 0.9794, 0.3632], ["O", 0.3991, 0.6724, 0.7849], ["Sr", 0.0933, 0.4064, 0.5891], ["Sr", 0.8248, 0.5463, 0.1396], ["Al", 0.2189, 0.1522, 0.4573], ["O", 0.2223, 0.3411, 0.7358], ["O", 0.024, 0.4688, 0.7858], ["Al", 0.2669, 0.8684, 0.8171], ["O", 0.6138, 0.7548, 0.2486], ["O", 0.6072, 0.5638, 0.138]]}, "structure_after_r2scan": {"lattice_angstrom": [[11.992, 0.191, -0.01], [0.191, 11.837, 0.041], [-0.01, 0.041, 11.523]], "sites_fractional": [["O", 0.5977, 0.5466, 0.8071], ["Sr", 0.9974, 0.0271, 0.8011], ["Sr", 0.6824, 0.0011, 0.0419], ["O", 0.7005, 0.9738, 0.3088], ["Sr", 0.5775, 0.5658, 0.3788], ["O", 0.8288, 0.3638, 0.8192], ["Sr", 0.4243, 0.2381, 0.2534], ["Al", 0.732, 0.6079, 0.7825], ["O", 0.3232, 0.4091, 0.5157], ["O", 0.5512, 0.143, 0.4176], ["O", 0.693, 0.1968, 0.9484], ["O", 0.6623, 0.3571, 0.6448], ["O", 0.73, 0.7512, 0.7285], ["O", 0.4321, 0.4416, 0.2476], ["O", 0.5217, 0.3309, 0.0597], ["Al", 0.3309, 0.3176, 0.6354], ["Sr", 0.3116, 0.8115, 0.3222], ["O", 0.4157, 0.7574, 0.1504], ["O", 0.9707, 0.4464, 0.0258], ["Sr", 0.8704, 0.1109, 0.5287], ["Al", 0.6575, 0.1218, 0.3189], ["Al", 0.0682, 0.9939, 0.3589], ["Al", 0.8393, 0.9732, 0.2491], ["Sr", 0.9747, 0.7113, 0.7624], ["Al", 0.9125, 0.4664, 0.8867], ["O", 0.2938, 0.1761, 0.5988], ["Al", 0.4237, 0.8408, 0.0241], ["Al", 0.5553, 0.4511, 0.6867], ["Al", 0.961, 0.1175, 0.0587], ["O", 0.0178, 0.9887, 0.0152], ["O", 0.8079, 0.1468, 0.7272], ["O", 0.0285, 0.7557, 0.0673], ["O", 0.1026, 0.8577, 0.3108], ["O", 0.2169, 0.9943, 0.7369], ["O", 0.1576, 0.3584, 0.1983], ["Al", 0.5531, 0.699, 0.1309], ["O", 0.4867, 0.9695, 0.0085], ["O", 0.9969, 0.524, 0.4491], ["O", 0.931, 0.1772, 0.9256], ["Al", 0.0841, 0.261, 0.2868], ["O", 0.1685, 0.3286, 0.9592], ["Al", 0.7996, 0.3947, 0.6672], ["O", 0.5018, 0.548, 0.5849], ["O", 0.1499, 0.2835, 0.427], ["Al", 0.6194, 0.8543, 0.3519], ["O", 0.4532, 0.3486, 0.7151], ["O", 0.9303, 0.685, 0.28], ["O", 0.0368, 0.8718, 0.6451], ["Al", 0.8951, 0.4145, 0.4265], ["Al", 0.0502, 0.7431, 0.221], ["Al", 0.8087, 0.2204, 0.8579], ["Al", 0.4941, 0.9933, 0.8588], ["O", 0.4255, 0.5329, 0.9937], ["O", 0.7829, 0.9316, 0.6291], ["O", 0.7978, 0.541, 0.6682], ["Al", 0.8487, 0.2439, 0.2316], ["O", 0.8866, 0.7212, 0.5251], ["Al", 0.36, 0.5495, 0.5431], ["Al", 0.9384, 0.8672, 0.0232], ["O", 0.3323, 0.0981, 0.38], ["O", 0.8275, 0.5918, 0.8993], ["Sr", 0.3767, 0.3134, 0.9078], ["Sr", 0.1063, 0.7194, 0.4925], ["O", 0.0046, 0.2331, 0.1383], ["O", 0.3686, 0.6386, 0.4234], ["Al", 0.4893, 0.6191, 0.8899], ["Al", 0.7519, 0.8965, 0.7753], ["O", 0.4858, 0.9086, 0.3838], ["O", 0.4565, 0.0166, 0.5952], ["O", 0.2355, 0.5925, 0.6211], ["O", 0.636, 0.9733, 0.8265], ["O", 0.7613, 0.3336, 0.1457], ["Sr", 0.6036, 0.1617, 0.6738], ["O", 0.2598, 0.8488, 0.5379], ["Al", 0.8882, 0.6264, 0.4098], ["O", 0.1203, 0.1149, 0.298], ["Al", 0.2601, 0.6361, 0.7635], ["O", 0.5378, 0.7363, 0.976], ["O", 0.8372, 0.8831, 0.1309], ["Sr", 0.4588, 0.7968, 0.599], ["O", 0.608, 0.1559, 0.1791], ["O", 0.2884, 0.8511, 0.9744], ["O", 0.1719, 0.659, 0.2406], ["Sr", 0.2244, 0.6654, 0.0378], ["O", 0.7738, 0.1948, 0.3567], ["Al", 0.0753, 0.3484, 0.0721], ["O", 0.9444, 0.3215, 0.3196], ["O", 0.6549, 0.7785, 0.4805], ["Al", 0.1522, 0.423, 0.8438], ["O", 0.1813, 0.7598, 0.7947], ["Al", 0.1596, 0.9325, 0.606], ["O", 0.2242, 0.5429, 0.8724], ["O", 0.4051, 0.9057, 0.7814], ["O", 0.7922, 0.5172, 0.3773], ["O", 0.8479, 0.1013, 0.1611], ["O", 0.891, 0.3405, 0.5594], ["Al", 0.3502, 0.0609, 0.693], ["Al", 0.6522, 0.2625, 0.0786], ["Al", 0.4935, 0.4672, 0.1134], ["Al", 0.4518, 0.0403, 0.4462], ["O", 0.8664, 0.8777, 0.8789], ["Al", 0.7675, 0.7933, 0.5747], ["O", 0.1182, 0.0418, 0.5046], ["O", 0.4306, 0.1223, 0.8077], ["Sr", 0.2471, 0.4868, 0.3203], ["O", 0.9247, 0.9897, 0.3664], ["O", 0.3988, 0.6709, 0.7827], ["Sr", 0.0933, 0.4071, 0.5877], ["Sr", 0.8187, 0.5455, 0.1419], ["Al", 0.214, 0.1497, 0.4543], ["O", 0.2259, 0.3486, 0.7364], ["O", 0.0241, 0.4776, 0.7877], ["Al", 0.2694, 0.8705, 0.8265], ["O", 0.6286, 0.7566, 0.2416], ["O", 0.6029, 0.5589, 0.1442]]}, "run_times": ["r²SCAN and HSE06 on the channel's crystal in our DFT code (8 atoms): 8 s on 16 vCPUs (Intel Xeon).", "melt and quench of the insulator on the channel with PET-MAD, 10 runs (288 atoms): 1,109 to 3,029 s each on 16 vCPUs (AMD EPYC, Intel Xeon).", "r²SCAN relaxation of the stack in our DFT code, 10 runs (384 atoms): 246 to 637 s each on 16 vCPUs (Intel Xeon).", "melt, quench and vibrations of the glass with PET-MAD, on its energy's gradient, 6 runs (115 atoms): 2,041 to 3,637 s each on 4 vCPUs (Intel Xeon).", "r²SCAN relaxation of the glass in our DFT code, 6 runs (115 atoms): 124 to 394 s each on 16 vCPUs (AMD EPYC, Intel Xeon).", "levels of the glass in our DFT code, once with HSE06 and twice with dielectric-dependent PBE0, 6 runs (115 atoms): 191 to 567 s each on 16 vCPUs (AMD EPYC, Intel Xeon)."]}